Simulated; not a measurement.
{"formula": "C20H19N", "space_group": "P-1", "property": "spin–orbit splittings at the band edges", "method": {"name": "r²SCAN with spin–orbit coupling", "program": "dft", "known_error": "In our tests on 11 semiconductors with no atom heavier than tellurium, r²SCAN's split-off energies were typically 5% under the measured ones (in Carrier and Wei, arXiv:cond-mat/0403409), while its gaps are usually too narrow, and its spin splittings have had only one test against measurement (Sakano et al., arXiv:1205.3005)."}, "notes": ["The bands, and so the gap, were made self-consistent with spin–orbit coupling, with no atom moved.", "The crystal has an inversion, which with time reversal keeps every level twofold, so no band's spins are split.", "Coordinates of k are in the reciprocal axes of the conventional cell.", "The remaining notes are on the crystal's structure and ground state.", "In a crystal of molecules, the gap in r²SCAN+rVV10 was typically 35 to 45% narrower than by G₀W₀ in our tests."], "structure": {"cell": {"a": 9.211, "b": 9.347, "c": 10.009, "alpha": 68.49, "beta": 82.68, "gamma": 61.7}, "sites": [["C", "2i", 0.0494, -0.003, 0.1798], ["C", "2i", 0.0765, 0.9738, 0.7246], ["C", "2i", 0.0888, 0.2495, 0.6732], ["C", "2i", 0.0984, 0.2126, 0.2075], ["C", "2i", 0.1042, 0.8513, 0.6617], ["C", "2i", 0.1401, 0.0886, 0.1428], ["C", "2i", 0.1708, 0.0721, 0.6938], ["C", "2i", 0.1755, 0.3407, 0.6611], ["C", "2i", 0.1819, 0.3223, 0.1779], ["C", "2i", 0.2074, 0.4106, 0.0376], ["C", "2i", 0.228, 0.8153, 0.5501], ["C", "2i", 0.2314, 0.3434, 0.2929], ["C", "2i", 0.2754, 0.05, 0.0407], ["C", "2i", 0.2793, 0.5187, 0.0132], ["C", "2i", 0.3063, 0.4487, 0.2681], ["C", "2i", 0.33, 0.5373, 0.1282], ["C", "2i", 0.3432, 0.9911, 0.6948], ["C", "2i", 0.3482, 0.257, 0.6686], ["C", "2i", 0.4298, 0.0828, 0.6814], ["C", "2i", 0.4423, 0.3511, 0.6683], ["H", "2i", 0.0449, 0.6837, 0.331], ["H", "2i", 0.0768, 0.9004, 0.1317], ["H", "2i", 0.109, 0.4772, 0.6492], ["H", "2i", 0.1657, 0.3997, 0.9469], ["H", "2i", 0.1945, 0.7596, 0.4883], ["H", "2i", 0.2105, 0.2764, 0.4017], ["H", "2i", 0.2326, 0.9332, 0.4781], ["H", "2i", 0.2304, 0.1345, 0.9299], ["H", "2i", 0.2942, 0.5904, 0.904], ["H", "2i", 0.3247, 0.9169, 0.0443], ["H", "2i", 0.3526, 0.7228, 0.5989], ["H", "2i", 0.3449, 0.4626, 0.3587], ["H", "2i", 0.3766, 0.0676, 0.0654], ["H", "2i", 0.3872, 0.6207, 0.1083], ["H", "2i", 0.4118, 0.8537, 0.7119], ["H", "2i", 0.4034, 0.4059, 0.754], ["H", "2i", 0.4184, 0.4601, 0.5678], ["H", "2i", 0.4249, 0.7349, 0.3162], ["H", "2i", 0.4363, 0.984, 0.3149], ["N", "2i", 0.0178, 0.7629, 0.6957]], "relaxed_in": "r²SCAN+rVV10", "starting_structure": "a measured one from the Crystallography Open Database"}, "values": {"r²SCAN_gap_without_the_coupling_eV": 3.32, "r²SCAN_gap_with_the_coupling_eV": 3.32, "valence_top_at": "near k = (0.33, 0.67, 0.08)", "conduction_bottom_at": "near k = (−0.04, 0.17, 0.13)", "valence_spin_splitting_meV": 0, "valence_spin_splitting_coefficient_α_eV_Å": 0, "conduction_spin_splitting_meV": 0, "conduction_spin_splitting_coefficient_α_eV_Å": 0}, "ground_state": {"method": "r²SCAN+rVV10", "program": "dft", "energy_above_hull_meV_per_atom": 132, "magnetic_order": "none"}, "notes_on_the_results": {"notes": ["Without the coupling, neither edge is a threefold level that lies clear of the other bands, so no split-off energy is given.", "The remaining notes are on the crystal's structure and ground state.", "Its volume ends 6% smaller than in the measured structure from which it began. The calculation leaves out thermal and zero-point expansion."]}, "run_times": {"this_property": ["r²SCAN single point, 2 runs (80 atoms): 10 s (3×3×3 k-mesh) and 30 s (4×4×4 k-mesh) on 16 vCPUs (Intel Xeon).", "r²SCAN single point with band energies, 2 runs (80 atoms, 3×3×3 k-mesh): 24 s (bands at 59 k-points) and 26 s (bands at 96 k-points) on 16 vCPUs (AMD EPYC).", "r²SCAN+SOC single point with band energies (80 atoms, 3×3×3 k-mesh, with a search for the band edges over many further k-points): 51 s on 16 vCPUs (Intel Xeon).", "Together these used 38 vCPU-minutes."]}}